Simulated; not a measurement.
{"formula": "Rb3K2AuP2", "space_group": "R-3m", "property": "spin–orbit splittings at the band edges", "method": {"name": "r²SCAN with spin–orbit coupling", "program": "dft", "known_error": "In our tests on 11 semiconductors with no atom heavier than tellurium, r²SCAN's split-off energies were typically 5% under the measured ones (in Carrier and Wei, arXiv:cond-mat/0403409), while its gaps are usually too narrow, and its spin splittings have had only one test against measurement (Sakano et al., arXiv:1205.3005)."}, "notes": ["The bands, and so the gap, were made self-consistent with spin–orbit coupling, with no atom moved.", "The crystal has an inversion, which with time reversal keeps every level twofold, so no band's spins are split.", "Coordinates of k are in the reciprocal axes of the conventional cell.", "The remaining notes are on the crystal's structure and ground state.", "The gap in r²SCAN+rVV10 is typically 20 to 30% too narrow, by our tests."], "structure": {"cell": {"a": 5.712, "c": 26.522}, "sites": [["Rb", "3a", 0, 0, 0], ["Rb", "6c", 0, 0, 0.1339], ["K", "6c", 0, 0, 0.2842], ["Au", "3b", 0, 0, 0.5], ["P", "6c", 0, 0, 0.4093]], "relaxed_in": "r²SCAN+rVV10", "starting_structure": "a guess, made by putting other elements into a known structure and scaling its cell"}, "values": {"r²SCAN_gap_without_the_coupling_eV": 1.57, "r²SCAN_gap_with_the_coupling_eV": 1.51, "valence_top_at": "zone-boundary point k = (0, 0, 1.5)", "conduction_bottom_at": "Γ", "valence_spin_splitting_meV": 0, "valence_spin_splitting_coefficient_α_eV_Å": 0, "conduction_spin_splitting_meV": 0, "conduction_spin_splitting_coefficient_α_eV_Å": 0}, "ground_state": {"method": "r²SCAN+rVV10", "program": "dft", "energy_above_hull_meV_per_atom": 0, "magnetic_order": "none"}, "notes_on_the_results": {"notes": ["Without the coupling, neither edge is a threefold level that lies clear of the other bands, so no split-off energy is given."]}, "run_times": {"this_property": ["r²SCAN single point, 2 runs (8 atoms): 8 s (32 k-points) and 17 s (196 k-points) on 4 vCPUs (Intel Xeon).", "r²SCAN single point with band energies, 5 runs (8 atoms, 32 k-points): from 7 s (bands at 7 k-points) to 13 s (bands at 19 k-points) on 4 vCPUs (Intel Xeon), summing to 48 s.", "r²SCAN+SOC single point with band energies (8 atoms, 32 k-points, with a search for the band edges over many further k-points): 6 s on 16 vCPUs (Intel Xeon).", "Together these used 6.5 vCPU-minutes."]}}